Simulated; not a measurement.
{"formula": "FeNi", "space_group": "C2/m", "property": "relaxed structure and formation energy", "method": {"name": "r²SCAN", "program": "dft", "known_error": "On magnetic metals in our tests, it missed measured formation enthalpies by 0.08 eV per atom and volumes by 2% on average. Its competing phases and elements may have used any of our builds. Put on one zero, their energies agreed within 0.13 meV per atom in nine of ten, but about one magnetic run in fifty ended in another state."}, "notes": ["A learned potential took the relaxation's first steps, and DFT finished it. No distortion of lower symmetry was looked for, except any that an order of spins or orbitals brings, so the crystal may be unstable against one.", "The hull is built from a list of measured and predicted phases of these elements, in the same method. Most of those were relaxed by a learned potential and then loosely by DFT, which in a few left the potential's cell as it was.", "In our tests the cohesive energies of 22 transition metals missed by 0.4 eV per atom on average, and a compound carries its elements' errors in proportion.", "The states at the Fermi level are averaged over about 0.1 eV.", "The formation energy is relative to ferromagnetic bcc Fe and ferromagnetic fcc Ni.", "r²SCAN puts the magnetic metals Cr, Fe and Co too low in energy beside many of their compounds, so one that has been made can seem unstable, most of all where that element is among its competing phases. In our tests, the formation energies of CoSb, Co₂P, Zr₂Co, HfCo₂, FeGe, FeSi and Cr₃Si lay about 0.1 to 0.2 eV per atom above measured ones, but those of Pt's alloys with Cr or Fe (CrPt₃, FePt, FePt₃ and Fe₃Pt) lay about as far below.", "r²SCAN can give a metal moments that are too large, or that the real one lacks, and can choose the wrong order."], "caution": "Some of these results are doubtful; see the notes after them.", "structure": {"cell": {"a": 9.332, "b": 2.499, "c": 4.335, "beta": 117.24}, "sites": [["Fe", "4i", 0.1199, 0, 0.2841], ["Ni", "4i", 0.3715, 0, 0.2109]], "relaxed_in": "r²SCAN", "before_relaxation": {"source": "a calculated one from the Alexandria database", "space_group": "C2/m", "cell": {"a": 9.361, "b": 2.493, "c": 4.39, "beta": 117.84}, "sites": [["Fe", "4i", 0.1233, 0, 0.288], ["Ni", "4i", 0.3742, 0, 0.2081]]}}, "values": {"formation_energy_eV_per_atom": -0.025, "energy_above_hull_meV_per_atom": 80, "cohesive_energy_eV_per_atom": 4.68, "band_gap_eV": 0.0, "states_at_fermi_level_per_eV_per_atom": 0.74, "unenhanced_sommerfeld_coefficient_mJ_per_K2_per_mol_of_atoms": 1.74, "density_g_per_cm3": 8.46, "volume_Å3_per_atom": 11.24, "magnetic_order": "ferromagnetic", "kind_of_order_is_decided_in_this_method": true, "net_moment_μB_per_formula_unit": 3.54, "dimensions_of_bonding": 3, "is_polar": false, "nearest_neighbours_Å": {"Fe–Fe": 2.46, "Fe–Ni": 2.49}, "neighbours": {"Fe": "5 Fe (1 at 2.46, 2 at 2.50 and 2 at 2.61 Å) and 7 Ni (2 at 2.49, 1 at 2.51 and 4 at 2.52 Å) [anticuboctahedron]", "Ni": "7 Fe (2 at 2.49, 1 at 2.51 and 4 at 2.52 Å) and 5 Ni (4 at 2.50 and 1 at 2.56 Å) [anticuboctahedron]"}, "lowest_mixture_of_other_formulas": [{"formula": "FeNi3", "space_group": "Pm-3m", "share_of_atoms": 0.609, "formation_energy_eV_per_atom": -0.13, "structure_is_from": "the Materials Project"}, {"formula": "Fe8Ni", "space_group": "I4/mmm", "share_of_atoms": 0.391, "formation_energy_eV_per_atom": -0.044, "structure_is_from": "Alexandria"}], "energy_above_that_mixture_meV_per_atom": 72}, "measured": ["Measured on FeNi (tetrataenite, P4/mmm): density 8.28 g/cm³.", "Measured on FeNi (tetrataenite, P4/mmm): density 8.275 g/cm³ (calculated from cell).", "Measured on Fe0.5Ni0.5 (alloy, Fm-3m): saturation moment per atom 1.69 μB (experimental value quoted from Swartzendruber et al.).", "Measured on Fe0.5Ni0.5 (alloy, Fm-3m): saturation moment per atom 1.65 μB (magnetisation).", "Measured on Fe0.5Ni0.5 (alloy, Fm-3m): saturation moment per atom 1.56 μB (single crystal, 300 K, disordered, volume magnetization).", "Measured on FeNi (P4/mmm): volume 11.49 Å³/atom (diffraction)."], "notes_on_the_results": {"notes": ["In a separate calculation of its elastic constants at 0 K, a strain lowered the structure's energy, so it came out mechanically unstable. These values are for it undistorted.", "The crystal lies 80 meV per atom above another structure of this formula, a measured one (COD 9010017) in space group P4/mmm. That structure has a formation energy of −0.105 eV per atom and 11.2 Å³ per atom, and is listed with 2 atoms in its primitive cell. On its own mesh of k-points, that structure's gap is zero in r²SCAN."]}, "run_times": {"relaxation_and_ground_state": ["The learned potential PET-OMat, first guess at the structure, which DFT may not use (4 atoms): 11 s on 4 vCPUs (AMD EPYC).", "r²SCAN single point, 5 runs (4 atoms): from 12 s (192 k-points, spin-polarised) to 34 s (1,024 k-points, spin-polarised, light settings) on 4 vCPUs (Intel Xeon), summing to 1.9 min.", "r²SCAN single point, 12 runs (spin-polarised): from 7 s (8 atoms, 512 k-points, light settings) to 14 s (8 atoms, 936 k-points) on 16 vCPUs (AMD EPYC), summing to 1.9 min.", "r²SCAN relaxation, 4 runs (spin-polarised): from 15 s (4 atoms, 800 k-points, 6 steps) to 32 s (4 atoms, 5,292 k-points, 6 steps) on 16 vCPUs, summing to 85 s.", "r²SCAN single point with band energies, 2 runs (4 atoms, 5,292 k-points, bands at 703 k-points, spin-polarised): 24 to 26 s each on 16 vCPUs (AMD EPYC).", "Together these used 74 vCPU-minutes."]}}